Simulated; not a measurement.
{"formula": "NiRhPt", "space_group": "Cmcm", "property": "relaxed structure and formation energy", "method": {"name": "r²SCAN", "program": "dft", "known_error": "On magnetic metals in our tests, it missed measured formation enthalpies by 0.08 eV per atom and volumes by 2% on average. Its competing phases and elements may have used any of our builds. Put on one zero, their energies agreed within 0.13 meV per atom in nine of ten, but about one magnetic run in fifty ended in another state."}, "notes": ["A learned potential took the relaxation's first steps, and DFT finished it. No distortion of lower symmetry was looked for, except any that an order of spins or orbitals brings, so the crystal may be unstable against one.", "The values with spin–orbit coupling rest on a further run, with no atom moved and the spins started along c. All the others leave it out.", "The hull is built from a list of measured and predicted phases of these elements, in the same method. Most of those were relaxed by a learned potential and then loosely by DFT, which in a few left the potential's cell as it was.", "In our tests the cohesive energies of 22 transition metals missed by 0.4 eV per atom on average, and a compound carries its elements' errors in proportion.", "The states at the Fermi level are averaged over about 0.1 eV.", "The formation energy is relative to ferromagnetic fcc Ni, fcc Rh and fcc Pt.", "Our list of phases has no other structure of this formula, so none was compared.", "The magnetic orders were compared without spin–orbit coupling, which is strong on Rh, and can change which is lowest.", "r²SCAN can give a metal moments that are too large, or that the real one lacks, and can choose the wrong order."], "structure": {"cell": {"a": 3.818, "b": 11.048, "c": 3.813}, "sites": [["Ni", "4c", 0, 0.2485, 0.25], ["Rh", "4c", 0, 0.591, 0.25], ["Pt", "4c", 0, 0.9085, 0.25]], "relaxed_in": "r²SCAN", "before_relaxation": {"source": "a calculated one from the Alexandria database", "space_group": "Cmcm", "cell": {"a": 3.853, "b": 11.108, "c": 3.848}, "sites": [["Ni", "4c", 0, 0.2495, 0.25], ["Rh", "4c", 0, 0.5893, 0.25], ["Pt", "4c", 0, 0.9089, 0.25]]}}, "values": {"formation_energy_eV_per_atom": -0.049, "energy_above_hull_meV_per_atom": 39, "cohesive_energy_eV_per_atom": 5.31, "band_gap_eV": 0.0, "states_at_fermi_level_per_eV_per_atom": 1.06, "unenhanced_sommerfeld_coefficient_mJ_per_K2_per_mol_of_atoms": 2.5, "density_g_per_cm3": 14.73, "volume_Å3_per_atom": 13.41, "magnetic_order": "ferromagnetic", "kind_of_order_is_decided_in_this_method": true, "net_moment_μB_per_formula_unit": 2.21, "formation_energy_with_spin_orbit_eV_per_atom": -0.048, "band_gap_with_spin_orbit_eV": 0.0, "states_at_fermi_level_with_spin_orbit_per_eV_per_atom": 1.14, "dimensions_of_bonding": 3, "is_polar": false, "nearest_neighbours_Å": {"Ni–Pt": 2.58, "Ni–Rh": 2.58}, "neighbours": {"Ni": "4 Pt (2 at 2.58 and 2 at 2.60 Å), 4 Rh (2 at 2.58 and 2 at 2.60 Å) and 4 Ni at 2.70 Å [cuboctahedron]", "Rh": "4 Ni (2 at 2.58 and 2 at 2.60 Å), 6 Pt (4 at 2.70 and 2 at 2.78 Å) and 2 Rh at 2.77 Å [cuboctahedron]", "Pt": "4 Ni (2 at 2.58 and 2 at 2.60 Å), 6 Rh (4 at 2.70 and 2 at 2.78 Å) and 2 Pt at 2.78 Å [cuboctahedron]"}, "lowest_mixture_of_other_formulas": [{"formula": "NiPt", "space_group": "P4/mmm", "share_of_atoms": 0.667, "formation_energy_eV_per_atom": -0.132, "structure_is_from": "the Materials Project"}, {"formula": "Rh", "share_of_atoms": 0.333}], "energy_above_that_mixture_meV_per_atom": 39}, "run_times": {"relaxation_and_ground_state": ["The learned potential PET-OMat, first guess at the structure, which DFT may not use (6 atoms): 15 s on 4 vCPUs (AMD EPYC).", "r²SCAN single point, 17 runs: from 9 s (6 atoms, 120 k-points, spin-polarised) to 34 s (6 atoms, 400 k-points, spin-polarised, light settings) on 4 vCPUs (Intel Xeon), summing to 5.3 min.", "r²SCAN single point, 24 runs (spin-polarised): from 11 s (12 atoms, 270 k-points, light settings) to 73 s (6 atoms, 1,280 k-points) on 16 vCPUs (Intel Xeon), summing to 8.6 min.", "r²SCAN relaxation, 6 runs (spin-polarised): from 22 s (6 atoms, 480 k-points, 5 steps) to 55 s (12 atoms, 245 k-points, 5 steps) on 16 vCPUs (Intel Xeon), summing to 3.5 min.", "r²SCAN single point with band energies (6 atoms, 1,280 k-points, bands at 436 k-points, spin-polarised): 27 s on 16 vCPUs (Intel Xeon).", "r²SCAN single point with density of states (6 atoms, 256 k-points, 2,048-point k-mesh for the density of states, spin-polarised): 14 s on 16 vCPUs (Intel Xeon).", "r²SCAN+SOC single point with density of states (6 atoms, 256 k-points, 2,048-point k-mesh for the density of states): 39 s on 16 vCPUs (Intel Xeon).", "Together these used 3.9 vCPU-hours."]}}